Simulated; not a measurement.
{"formula": "Y3NiRh", "space_group": "P2_1/m", "property": "orbital make-up of the electronic states", "method": {"name": "r²SCAN, with Löwdin's projections of the states", "program": "our DFT code", "known_error": "In our tests on 61 crystals, our DFT code and VASP agreed within 0.05 eV on a centre and 1 point on a share nine times in ten, but another choice of orbitals often changes a share by 10 to 60% of itself, and typically moves a centre by 0.1 eV, or by 0.3 for an early metal's d and 0.7 for a metal's p."}, "notes": ["Our DFT code projects the states on free atoms' orbitals, made orthogonal by Löwdin's method, and our own script averages over energy, so counts and shares are approximate.", "A shell's centre is the mean energy of the middle 80% of its filled states, over all its element's atoms, and its marks are the means around their 10% and 90% points. Its count includes its share of the bonds, so a formally empty shell has one too.", "Energies are from the Fermi level, and states are counted down to −12 eV, or −17 for Y 4d. A shell may have gaps between its marks, so its centre is a mean and needn't be a level. Weight in a distant band can pull a mark far out, and the centre too.", "Densities of states are of both spins, and are converged to about 5%, except beside narrow peaks and in dips. Those at the Fermi level are averaged over about 0.1 eV, so beside a steep edge they take in its tail.", "The rest of the states lies in shells that aren't named, such as most elements' outer s, or in no orbital, as between the atoms. Most metals' empty p shells aren't projected on, so their neighbours' counts and shares take in part of that weight.", "The d shell of Y is wide enough to take in part of the neighbours' states, so its weight in the filled states and at the Fermi level can be too high."], "values": {"filled_shells": {"Y 4d": {"electrons_per_atom": 2.0, "centre_eV": -2.0, "lower_mark_eV": -3.4, "upper_mark_eV": -0.3}, "Ni 3d": {"electrons_per_atom": 8.9, "centre_eV": -2.01, "lower_mark_eV": -3.0, "upper_mark_eV": -1.1}, "Rh 4d": {"electrons_per_atom": 8.4, "centre_eV": -2.61, "lower_mark_eV": -3.2, "upper_mark_eV": -1.8}}, "states_at_the_fermi_level_per_eV_per_atom": 0.7, "mean_states_per_eV_per_atom_in_ranges_from_the_fermi_level": {"−1.5 to 0 eV": 0.82, "−0.3 to 0 eV": 0.62, "0 to 0.3 eV": 0.81, "0 to 1.5 eV": 1.11}, "shares_at_the_fermi_level_percent": {"Y 4d": 64, "Ni 3d": 10, "Rh 4d": 6, "the rest": 20}, "states_at_the_fermi_level_per_eV_per_atom_of_its_element": {"Y 4d": 0.74, "Ni 3d": 0.34, "Rh 4d": 0.22}}, "structure": {"cell": {"a": 7.392, "b": 3.965, "c": 8.311, "beta": 108.99}, "sites": [["Y", "2e", 0.0996, 0.25, 0.2416], ["Y", "2e", 0.3041, 0.25, 0.9296], ["Y", "2e", 0.6394, 0.25, 0.396], ["Ni", "2e", 0.0536, 0.25, 0.5794], ["Rh", "2e", 0.6335, 0.25, 0.8064]], "relaxed_in": "r²SCAN", "starting_structure": "a calculated one from the Alexandria database"}, "ground_state": {"method": "r²SCAN", "program": "our DFT code", "energy_above_hull_meV_per_atom": 37, "magnetic_order": "none"}, "notes_on_the_results": {"notes": ["Within 1.5 eV of the Fermi level the density of states, per eV and atom and averaged over about 0.1 eV, is highest (1.45) at −1.25 eV. Within 1.5 eV of the Fermi level it is lowest (0.53) at −0.60 eV."]}, "run_times": {"this_property": ["Our DFT code, r²SCAN single point with density of states (10 atoms, 225 k-points, 1,530-point k-mesh for the density of states): 44 s on 16 vCPUs (AMD EPYC)."]}}